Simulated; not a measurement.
{"formula": "V4C2SbAs", "space_group": "P-6m2", "property": "magnetocrystalline anisotropy and orbital moments", "method": {"name": "r²SCAN with spin–orbit coupling, in the projected form, by second variation, summed by tetrahedra", "program": "dft", "known_error": "On 20 ferromagnetic metals in our tests, given their measured structures and orders, it had the measured easy direction for 16 and the anisotropy constant within a factor of two for 10, but another order can reverse its sign. r²SCAN has no unique form for spins that can tilt. On 60 random magnets with small cells, in the DFT code but with smearing, older PAW data and coarser k-meshes, the spin–orbit part in its multicollinear form, which we trust less, differed from the projected form's by a median of 21%, and had the other sign for 6. In the projected form, second variation came within 10% of self-consistent runs for 56 of the 58 of those that had both."}, "notes": ["In the calculated order, spins are parallel out to 6.97 Å, and opposed in all of the V2–V2 pairs at 7.57 Å and in none at 7.64 Å. An element's sites are numbered as they come in the structure. The real crystal's pattern can be another.", "The anisotropy is for 0 K, and includes the dipolar energy. We haven't tested the orbital moments against measurements.", "The remaining notes are on the crystal's structure and ground state.", "r²SCAN can give a metal moments that are too large, or that the real one lacks, and can choose the wrong order."], "caution": "The crystal's structure or ground state is in some doubt; see the notes after the results.", "values": {"anisotropy_constant_MJ_per_m3": 0.43, "anisotropy_energy_meV_per_magnetic_atom": 0.14, "easy_axis": "c", "direction_is_clear_of_the_k_point_error": true, "orbital_moments_μB": {"spins along c": {"V1": -0.002, "V2": -0.007}, "spins along a": {"V1": -0.004, "V2": -0.002}}}, "structure": {"cell": {"a": 3.132, "c": 11.938}, "sites": [["V", "2g", 0, 0, 0.3525], ["V", "2h", "1/3", "2/3", 0.183], ["C", "2i", "2/3", "1/3", 0.2642], ["Sb", "1a", 0, 0, 0], ["As", "1d", "1/3", "2/3", 0.5]], "relaxed_in": "r²SCAN", "starting_structure": "a calculated one from the Open Quantum Materials Database"}, "ground_state": {"method": "r²SCAN", "program": "dft", "energy_above_hull_meV_per_atom": 84, "magnetic_order": "antiferromagnetic", "kind_of_order_is_decided_in_this_method": false}, "notes_on_the_results": {"notes": ["Spin–orbit coupling is added to the collinear state by second variation. In r²SCAN the spin moments within atomic spheres are V1 ±0.12, V2 ±0.65, C ±0.03 μB.", "The easy axis is c. Spins at right angles to it, along a, cost 0.135 meV per magnetic atom more, so K = 0.43 MJ/m³, to within about 0.04 from the k-points and how they are summed.", "In meV per magnetic atom, the energy along a less that along c is made of +0.117 from spin–orbit coupling in second variation with smearing, +0.028 from removing the smearing and −0.009 from the dipolar fields between the atoms (without a sample's shape). Half the change in each element's spin–orbit energy is V +0.037, C +0.000, Sb +0.071, As +0.005. That splits what two elements cause together equally between them, and would add up to the first part if second order were exact.", "Orbital moments are means over a site's atoms, projected on orthogonalised (Löwdin) atomic orbitals, in second variation, and positive where parallel to the atom's spin.", "The dipolar part is summed over the spin density of the run without spin–orbit coupling. It leaves out each atom's field on itself, taking an atom to be all the points that lie nearest to it. With touching spheres as the atoms, it would be −0.007 meV per magnetic atom, in place of −0.009.", "In its projected form, r²SCAN sees the spin density only along the direction that is being tested, so a tilt of the spins away from that direction has no exchange field.", "The finest k-mesh has 2,304 points. The directions' energies are summed on it by tetrahedra, which have no smearing but converge more slowly with the k-mesh. The density, the spin and orbital moments and the elements' shares have a Gaussian smearing of 0.1 eV. The PAW data and the cutoff, of 429 eV, are the defaults of the DFT code.", "The remaining notes are on the crystal's structure and ground state.", "The magnetic order is undecided, since the lowest states are too close to rank with confidence."]}, "run_times": {"this_property": ["r²SCAN single point (16 atoms, 288 k-points, spin-polarised): 29 s on 4 vCPUs (Intel Xeon).", "NumPy and SciPy, dipolar sum over the spin density: 7 s on 4 vCPUs (Intel Xeon).", "r²SCAN single point with force-theorem magnetic anisotropy, continued from the converged state, 2 runs (16 atoms, 288 k-points, spin-polarised): 2.0 min and 7.2 min (2,304-point k-mesh for the non-self-consistent bands) on 4 vCPUs (Intel Xeon).", "Together these used 39 vCPU-minutes."]}}